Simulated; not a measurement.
{"material": "amorphous SiO₂/largely crystalline HfO₂ with an oxide layer of 75% Mo and 25% In", "family": "dipole layers between amorphous silica and largely crystalline hafnia", "design": {"dopant": "Mo", "codopant": "In", "share": 25}, "added_cations_1e14_per_cm2": {"In": 1.81, "Mo": 5.44}, "method": "Learned potentials made this structure. NEP89 quenched the two films, and PET-MAD relaxed them, and then, with every mass set to 25 u, melted the middle of the stack at 5000 K, held it at 3200 K for 4.5 ps, cooled it to 1400 K in 9 ps and then to 100 K, and relaxed it. r²SCAN at 500 eV (PAW, Γ point, dipole correction) then relaxed it for up to 12 steps, towards 0.12 eV/Å. Atoms tagged 0 stayed where the potentials put them, and those tagged 2 moved as one body. The undoped stacks' and crystalline oxides' values were calculated beforehand in the DFT code, with the same PAW files. A threshold shift is the vacuum step of a blank, which is the same stack with a layer of HfO₂, less this stack's.", "check_against_measurements": "This method missed its check: for six elements, differences between mean shifts were 0.32 V off, where 0.25 was allowed and predicting no change gives 0.44. That supports a large change's direction, and not its size. The other quantities are unchecked. No measured shift was compared for In. No measured shift was compared for Mo.", "limits": "There is no silicon channel, gate metal or fixed charge, and the layer was put at the interface by hand. The potentials have no explicit long-range electrostatics. PET-MAD's energies favour large dipoles more than r²SCAN's do, so it probably exaggerates differences between layers. The slab's free faces can set its gap. The melt's height is fixed by an assumed volume for each oxide, which the added thickness mostly repeats.", "note": "This is one small glass. Its step scatters from glass to glass by 0.6 to 1.2 V, depending on the layer, so only the mean of many is a prediction. A state's shares are as the DFT code divides it among the atoms, and another division would give other shares.", "zero_of_the_shifts": "The blank only adds HfO₂ to HfO₂, which should shift nothing, yet its vacuum step lies 0.26 ± 0.05 V from that of the stack with no layer, for an unknown cause. So the zero of these shifts is unsure by about that much, and those from the blank were mostly more negative than the measured ones.", "threshold_shift_of_all_cells_V": {"mean": -0.289, "standard_error": 0.073, "cells": 125, "mean_from_the_stack_with_no_layer": -0.028}, "r2SCAN": {"vacuum_step_hafnia_less_silica_eV": -1.458, "slab_gap_eV": 1.914, "highest_filled_state_shares": {"O": 0.95, "Si": 0.0, "Hf": 0.04, "Mo": 0.0, "In": 0.0}, "lowest_empty_state_shares": {"O": 0.37, "Si": 0.0, "Hf": 0.04, "Mo": 0.58, "In": 0.01}, "threshold_shift_V": -0.159, "largest_force_left_eV_per_angstrom": 0.75, "dopants": {"In": {"effective_coordination_number": 4.56, "oxygen_bond_angstrom": 2.087, "share_of_its_oxygens_on_Si": 0.1, "share_of_its_oxygens_on_Hf": 0.7}, "Mo": {"effective_coordination_number": 4.21, "oxygen_bond_angstrom": 1.807, "share_of_its_oxygens_on_Si": 0.07, "share_of_its_oxygens_on_Hf": 0.63}}, "Si_O_Si_bridges": 46, "oxygens_on_one_Si": 4, "O_O_bonds": 0}, "structure_from_the_learned_potentials": {"cell_angstrom": [10.5, 10.5, 30.0], "elements": "O O O O Si O Si O O O O O Si O O Si Si Si O Si Si O O O Si O Si O O Si O O O Si O O O O O Si Si O O Si O O O O O Si Si O O O O O O Si Si O Si O O O Si Si O O Si O O Si O O Hf Hf O O O O O O O O O Hf Hf O Hf O Hf Hf Hf Hf O O Hf O Hf O O O O O O O O Hf Hf O Hf Hf Hf O O O Hf O O O O O O Hf O Hf O O O O O O Hf Hf O O O Hf O O O O Hf Hf Mo Mo O O Mo O O O In O O O O O Mo O O O Mo O Mo O O O In O O O O", "tags": "10110000110111101011100100001110110111110001000101110100000011100101001011211212112221121211122221221211121222221122222121121111121221211112221211111111111111111111111111111", "positions_angstrom": [[3.753, 8.798, 9.79], [8.443, 6.073, 7.701], [4.987, 6.597, 13.347], [5.146, 9.985, 11.698], [9.724, 2.888, 8.182], [2.887, 0.908, 7.887], [4.263, 3.494, 6.855], [10.034, 6.24, 5.691], [0.778, 8.982, 10.077], [2.72, 0.308, 11.653], [4.219, 4.968, 6.188], [9.939, 6.293, 10.251], [3.351, 1.874, 9.122], [6.207, 4.76, 12.019], [2.791, 4.718, 14.529], [7.697, 0.242, 5.712], [2.007, 1.724, 11.733], [8.454, 5.959, 6.068], [6.686, 1.671, 10.672], [2.393, 4.357, 12.973], [4.913, 5.761, 11.964], [3.634, 6.554, 8.05], [2.22, 6.694, 5.885], [8.694, 0.446, 11.577], [1.938, 1.7, 6.8], [7.77, 4.581, 5.478], [6.352, 8.117, 5.972], [4.83, 7.526, 5.827], [7.714, 5.04, 9.982], [5.787, 0.357, 10.471], [8.421, 3.15, 11.698], [3.028, 2.708, 6.099], [8.911, 8.818, 8.875], [9.003, 5.55, 9.141], [8.655, 2.882, 6.995], [9.128, 1.948, 9.402], [4.852, 6.546, 10.523], [2.589, 2.752, 12.82], [8.748, 0.904, 14.511], [8.283, 1.829, 10.778], [7.491, 9.409, 8.355], [9.236, 10.458, 5.268], [0.541, 7.594, 7.786], [1.475, 7.889, 11.126], [6.641, 9.567, 5.24], [3.904, 3.24, 8.447], [10.012, 4.357, 8.817], [6.651, 9.81, 9.637], [6.643, 8.289, 7.554], [3.654, 7.147, 9.58], [7.735, 4.628, 11.566], [2.71, 8.425, 12.063], [7.672, 0.173, 7.346], [0.453, 7.304, 12.227], [0.144, 10.117, 7.553], [0.609, 8.67, 5.385], [5.844, 3.1, 6.684], [0.024, 8.908, 8.634], [0.727, 7.261, 6.186], [7.322, 1.73, 5.16], [10.288, 5.89, 11.844], [3.449, 9.637, 17.448], [2.182, 6.766, 10.176], [1.306, 0.767, 5.628], [0.179, 10.134, 5.923], [3.63, 9.522, 11.301], [0.671, 2.4, 7.601], [8.807, 5.531, 12.404], [3.73, 6.478, 6.452], [7.495, 7.1, 5.426], [4.512, 0.993, 9.752], [7.357, 3.101, 6.066], [8.413, 8.901, 17.14], [4.85, 2.019, 21.161], [7.285, 7.247, 24.412], [8.77, 5.489, 19.314], [5.501, 4.3, 15.422], [8.433, 1.998, 24.84], [3.048, 7.266, 15.764], [8.759, 3.749, 23.027], [4.747, 7.221, 19.28], [10.096, 9.027, 21.165], [3.182, 5.494, 24.837], [0.785, 3.745, 22.834], [0.746, 8.997, 24.792], [0.775, 0.289, 20.683], [7.545, 0.312, 16.964], [8.434, 8.996, 24.84], [3.668, 5.434, 19.453], [6.034, 3.75, 22.827], [3.669, 8.935, 19.399], [0.762, 3.828, 20.658], [0.911, 7.271, 20.68], [7.285, 3.748, 24.413], [3.188, 9.001, 24.836], [5.992, 8.999, 24.781], [4.624, 9.0, 23.307], [10.118, 10.418, 19.017], [9.876, 8.998, 23.318], [3.188, 1.998, 24.836], [3.687, 0.835, 15.184], [3.504, 3.748, 23.019], [7.404, 9.029, 20.988], [2.376, 3.605, 19.279], [3.938, 5.155, 17.376], [3.509, 7.248, 23.027], [0.375, 7.898, 16.476], [4.624, 2.0, 23.306], [7.288, 0.246, 24.413], [0.744, 1.999, 24.795], [9.876, 1.999, 23.319], [2.038, 3.746, 24.417], [6.279, 0.309, 20.692], [7.262, 10.394, 18.872], [8.757, 7.251, 23.022], [5.988, 5.499, 24.784], [2.038, 7.248, 24.418], [6.035, 7.246, 22.825], [0.787, 7.251, 22.833], [7.471, 5.472, 20.96], [3.508, 0.25, 23.02], [2.41, 1.805, 21.067], [4.805, 3.565, 19.337], [2.043, 0.247, 24.418], [10.322, 2.016, 21.17], [6.262, 7.218, 20.718], [9.128, 1.512, 17.182], [7.343, 1.968, 20.783], [4.903, 5.459, 21.116], [0.74, 5.502, 24.785], [2.118, 5.613, 20.732], [8.43, 5.5, 24.836], [4.622, 5.497, 23.309], [4.658, 6.034, 15.211], [5.992, 2.001, 24.78], [4.87, 9.007, 21.104], [10.131, 5.543, 21.188], [6.402, 3.699, 20.711], [10.04, 7.252, 19.236], [8.761, 0.248, 23.027], [0.786, 0.247, 22.838], [6.036, 0.247, 22.827], [8.728, 8.904, 19.451], [9.872, 5.501, 23.312], [1.719, 6.996, 16.927], [9.709, 0.458, 13.138], [0.893, 4.782, 12.388], [8.48, 7.29, 14.799], [0.369, 1.063, 17.478], [5.854, 9.918, 16.167], [0.487, 1.556, 12.327], [10.368, 9.472, 13.479], [2.646, 3.751, 16.457], [4.546, 0.404, 19.348], [7.494, 7.277, 19.103], [1.19, 5.335, 16.835], [2.278, 7.269, 18.744], [1.071, 2.532, 16.776], [7.95, 7.243, 16.386], [3.671, 2.091, 17.56], [6.161, 6.963, 16.251], [8.693, 5.838, 17.16], [4.421, 0.461, 16.646], [7.187, 4.217, 18.804], [3.485, 2.062, 19.663], [2.195, 2.281, 10.204], [2.094, 9.063, 20.601], [10.07, 4.001, 19.156], [5.87, 3.75, 17.318], [3.511, 4.964, 11.988], [0.756, 10.419, 16.326], [6.08, 1.69, 16.991], [1.818, 0.954, 18.943]]}, "structure_after_r2SCAN": {"cell_angstrom": [10.5, 10.5, 30.0], "elements": "O O O O Si O Si O O O O O Si O O Si Si Si O Si Si O O O Si O Si O O Si O O O Si O O O O O Si Si O O Si O O O O O Si Si O O O O O O Si Si O Si O O O Si Si O O Si O O Si O O Hf Hf O O O O O O O O O Hf Hf O Hf O Hf Hf Hf Hf O O Hf O Hf O O O O O O O O Hf Hf O Hf Hf Hf O O O Hf O O O O O O Hf O Hf O O O O O O Hf Hf O O O Hf O O O O Hf Hf Mo Mo O O Mo O O O In O O O O O Mo O O O Mo O Mo O O O In O O O O", "tags": "10110000110111101011100100001110110111110001000101110100000011100101001011211212112221121211122221221211121222221122222121121111121221211112221211111111111111111111111111111", "positions_angstrom": [[3.771, 8.864, 9.802], [8.443, 6.073, 7.701], [4.923, 6.927, 12.931], [5.184, 10.007, 11.713], [9.724, 2.888, 8.182], [2.887, 0.908, 7.887], [4.263, 3.494, 6.855], [10.034, 6.24, 5.691], [0.796, 9.038, 10.057], [2.82, 0.404, 11.708], [4.219, 4.968, 6.188], [9.918, 6.398, 10.158], [3.354, 1.874, 9.123], [6.255, 4.868, 11.999], [2.7, 5.162, 14.146], [7.697, 0.242, 5.712], [2.04, 1.785, 11.756], [8.454, 5.959, 6.068], [6.753, 1.65, 10.729], [2.422, 4.53, 12.663], [4.988, 5.856, 11.738], [3.634, 6.554, 8.05], [2.22, 6.694, 5.885], [8.868, 0.542, 11.614], [1.938, 1.7, 6.8], [7.77, 4.581, 5.478], [6.352, 8.117, 5.972], [4.83, 7.526, 5.827], [7.743, 5.026, 9.968], [5.816, 0.377, 10.484], [8.442, 3.194, 11.729], [3.028, 2.708, 6.099], [8.911, 8.821, 8.875], [9.007, 5.557, 9.114], [8.655, 2.882, 6.995], [9.143, 1.971, 9.416], [4.979, 6.588, 10.286], [2.621, 2.924, 12.722], [8.29, 0.929, 14.295], [8.34, 1.867, 10.814], [7.491, 9.409, 8.355], [9.236, 10.458, 5.268], [0.541, 7.594, 7.786], [1.502, 7.971, 11.109], [6.641, 9.567, 5.24], [3.904, 3.24, 8.447], [10.012, 4.357, 8.817], [6.652, 9.826, 9.631], [6.643, 8.289, 7.554], [3.686, 7.218, 9.53], [7.776, 4.675, 11.558], [2.69, 8.53, 12.073], [7.672, 0.173, 7.346], [0.465, 7.36, 12.182], [0.144, 10.117, 7.553], [0.609, 8.67, 5.385], [5.844, 3.1, 6.684], [0.024, 8.908, 8.634], [0.727, 7.261, 6.186], [7.322, 1.73, 5.16], [10.29, 5.978, 11.716], [3.052, 10.243, 16.824], [2.236, 6.848, 10.184], [1.306, 0.767, 5.628], [0.179, 10.134, 5.923], [3.661, 9.582, 11.32], [0.671, 2.4, 7.601], [8.855, 5.596, 12.36], [3.73, 6.478, 6.452], [7.495, 7.1, 5.426], [4.552, 1.041, 9.759], [7.357, 3.101, 6.066], [8.194, 9.455, 16.528], [4.574, 2.628, 20.452], [7.046, 7.902, 23.723], [8.587, 6.102, 18.668], [5.473, 4.917, 14.904], [8.193, 2.652, 24.151], [2.828, 7.923, 15.126], [8.52, 4.404, 22.338], [4.546, 7.886, 18.634], [9.862, 9.691, 20.463], [2.943, 6.149, 24.148], [0.546, 4.4, 22.145], [0.506, 9.652, 24.103], [0.543, 0.951, 19.984], [7.277, 0.824, 16.206], [8.195, 9.65, 24.151], [3.443, 6.116, 18.809], [5.794, 4.404, 22.138], [3.427, 9.575, 18.762], [0.577, 4.439, 19.975], [0.686, 7.91, 20.008], [7.046, 4.402, 23.724], [2.949, 9.656, 24.147], [5.753, 9.654, 24.092], [4.385, 9.654, 22.618], [9.974, 10.98, 18.251], [9.637, 9.653, 22.629], [2.948, 2.653, 24.147], [3.497, 1.258, 14.534], [3.265, 4.402, 22.33], [7.181, 9.645, 20.323], [2.165, 4.282, 18.52], [3.668, 5.862, 16.763], [3.269, 7.903, 22.338], [0.255, 8.742, 15.922], [4.385, 2.654, 22.617], [7.048, 0.901, 23.724], [0.504, 2.654, 24.106], [9.636, 2.654, 22.63], [1.798, 4.401, 23.728], [6.077, 0.926, 19.996], [7.105, 11.038, 18.227], [8.518, 7.906, 22.333], [5.748, 6.153, 24.095], [1.798, 7.902, 23.728], [5.795, 7.901, 22.136], [0.547, 7.905, 22.144], [7.254, 6.112, 20.31], [3.268, 0.905, 22.331], [2.129, 2.584, 20.357], [4.577, 4.181, 18.644], [1.803, 0.902, 23.729], [10.062, 2.643, 20.476], [6.063, 7.853, 20.048], [8.822, 2.159, 16.632], [7.09, 2.606, 20.169], [4.688, 6.089, 20.438], [0.501, 6.157, 24.096], [1.894, 6.237, 20.085], [8.191, 6.155, 24.147], [4.382, 6.152, 22.62], [4.452, 6.558, 14.798], [5.752, 2.655, 24.091], [4.647, 9.697, 20.428], [9.909, 6.179, 20.499], [6.183, 4.343, 20.057], [9.842, 7.876, 18.556], [8.521, 0.902, 22.338], [0.547, 0.902, 22.148], [5.796, 0.902, 22.138], [8.503, 9.53, 18.767], [9.632, 6.156, 22.623], [1.524, 7.715, 16.312], [9.728, 0.524, 13.268], [0.926, 4.839, 12.043], [8.06, 7.845, 14.194], [0.029, 1.71, 16.758], [5.537, 10.361, 15.708], [0.581, 1.551, 12.464], [10.194, 9.457, 13.447], [2.299, 4.422, 16.088], [4.312, 1.057, 18.608], [7.297, 7.884, 18.439], [0.892, 6.087, 16.208], [2.086, 7.899, 18.156], [0.69, 3.233, 16.217], [7.666, 7.8, 15.822], [3.44, 2.71, 16.856], [5.877, 7.578, 15.837], [8.492, 6.404, 16.524], [4.14, 1.001, 16.046], [7.015, 4.791, 18.195], [3.27, 2.703, 18.966], [2.171, 2.252, 10.188], [1.864, 9.731, 19.953], [9.888, 4.618, 18.479], [5.742, 4.215, 16.72], [3.62, 5.0, 11.707], [0.251, 11.298, 15.299], [5.837, 2.203, 16.272], [1.572, 1.644, 18.247]]}, "run_times": ["melt and quench of 2 cells with the learned potential PET-MAD, 64 runs (173 atoms): 3,303 to 6,552 s each on 4 vCPUs (AMD EPYC).", "r²SCAN relaxation, 128 runs (173 atoms): 122 to 1,024 s each on 16 vCPUs (AMD EPYC, Intel Xeon).", "HSE06 single point, 3 runs (173 atoms): 577 to 1,211 s each on 16 vCPUs (AMD EPYC, Intel Xeon)."]}